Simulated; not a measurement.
{"formula": "TlBSe3", "space_group": "Cc", "property": "band gap", "method": {"name": "HSE06, without phonons or spin–orbit coupling, but for the values that name the coupling", "program": "dft", "known_error": "In our tests on 150 semiconductors to which it gave 1 to 4 eV, HSE06 missed the measured gap by 0.3 eV on average, and was up to about 1 eV too narrow in ionic ones."}, "notes": ["HSE06's band edges were sought on its k-mesh, at points where the ground state's bands lie at or near their edges, and where its own levels pointed to a narrower gap. So a place that symmetry doesn't fix is usually taken from those bands, and is only rough.", "The change that spin–orbit coupling makes to the gap is from HSE06 made self-consistent with it.", "In our tests on 16 gaps under 4 eV, HSE06 with the coupling was 0.2 eV narrower than measured on average, and it can be 1 eV narrower in an ionic crystal.", "Coordinates of k are in the reciprocal axes of the conventional cell."], "structure": {"cell": {"a": 7.366, "b": 12.324, "c": 6.207, "beta": 116.77}, "sites": [["Tl", "4a", 0, 0.169, 0], ["B", "4a", 0.0341, 0.4774, 0.5981], ["Se", "4a", 0.208, 0.4481, 0.9583], ["Se", "4a", 0.2748, 0.066, 0.5415], ["Se", "4a", 0.4214, 0.1643, 0.9096]], "relaxed_in": "r²SCAN", "starting_structure": "a measured one from the Crystallography Open Database"}, "values": {"band_gap_eV": 1.66, "gap_type": "indirect", "valence_top_at": "Γ", "conduction_bottom_at": "near k = (0.06, 1, 0.29)", "least_direct_gap_eV": 2.19, "least_direct_gap_at": "near k = (0.03, 1, 0.28)", "band_gap_with_spin_orbit_eV": 1.57, "least_direct_gap_with_spin_orbit_eV": 2.06}, "ground_state": {"method": "r²SCAN", "program": "dft", "energy_above_hull_meV_per_atom": 5, "band_gap_eV": 1.15, "band_gap_with_spin_orbit_eV": 1.07, "magnetic_order": "none"}, "notes_on_the_results": {"notes": ["The remaining notes are on the crystal's structure and ground state.", "An estimate puts this formula's other structure higher. It rests on a stored DFT result in the DFT code's r²SCAN+rVV10, shifted by a fit to the scale of the DFT code's r²SCAN. Only the shift depends on a structure that a learned potential relaxed."]}, "run_times": {"this_property": ["HSE06 single point with band energies, 2 runs (10 atoms): 18 s (20 k-points, bands at 2 k-points) and 50 s (75 k-points, bands at 9 k-points) on 16 vCPUs (AMD EPYC).", "HSE06+SOC single point with band energies (10 atoms, 20 k-points, bands at 2 k-points): 3.1 min on 16 vCPUs (AMD EPYC).", "Together these used 68 vCPU-minutes."]}}